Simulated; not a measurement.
{"series": "Fluorite oxides with 2 Gd on cation sites, 1 Ti on cation sites and 1 anion vacancy, in a cell of 32 formula units, stress-free", "what_changes": "the host", "about": "These values are gathered from the members' own records, and the series may have further members that aren't given here. A pair of members is compared in the methods that have both. The methods disagree on it if two put it in opposite orders, each by more than any stated margin, and it's otherwise too close to tell if one is within that margin. Signs are counted likewise. A percentage is null where the mean size is within the margin. Agreement between methods doesn't show that they're right.", "quantities": [{"quantity": "the monoclinic (P2₁/c) phase's energy over the polar phase's, in meV per formula unit", "methods_and_checks": ["DFT, from structures that the learned potential PET-MAD proposed. Each semilocal functional has its own relaxations, and any other method is a single point on those of r²SCAN+rVV10. The nearest checks against measurements follow, for r²SCAN+rVV10. The tetragonal phase's energy over the monoclinic's at 0 K, against the heats of that change in hot HfO2 and ZrO2: 28% too high on 2 values (mark 30%); the change is 98% off. This missed our marks. Whether the dopants with which one lab found a high remanent polarisation (Y, La, Sr, Ba, Nd, Sm and Er) favour polar over monoclinic HfO2, at 6.25%, more than those with a low one (Al, Ga, In, Mg, Co and Ni): 42 of 42 pairs go the right way. This met our marks. The order within either group wasn't tested. Which way HfO2's phases move with more Y, Sr, Ba, Mg or Ce, against experiment: 5 of 6 go the right way. This met our marks. The wrong one is Mg's."], "members": [{"member": "Hf0.5Zr0.5O2", "r²SCAN+rVV10": -31.4, "r²SCAN": -47.3, "PBEsol": -48.1, "LDA": -35.6, "HSE06": -58.1}, {"member": "HfO2", "r²SCAN+rVV10": -37.6, "r²SCAN": -54.0, "PBEsol": -53.2, "LDA": -41.7, "HSE06": -62.5}, {"member": "ZrO2", "r²SCAN+rVV10": -29.2, "r²SCAN": -44.6, "PBEsol": -46.2, "LDA": -32.9, "HSE06": -56.5}], "agreement": {"margin": 2.0, "all methods": {"on_each_member's_sign": {"agree": 3, "disagree": 0}, "on_each_pair's_order": {"agree": 2, "disagree": 0, "too_close_to_tell": 1}}, "r²SCAN against r²SCAN+rVV10": {"on_each_member's_sign": {"agree": 3, "disagree": 0}, "on_each_pair's_order": {"agree": 3, "disagree": 0}, "mean_difference": -15.9, "mean_absolute_difference_as_percent_of_the_mean_size": 48.6, "mean_absolute_difference_in_changes_between_members_as_percent_of_their_mean_size": 11.9}, "PBEsol against r²SCAN+rVV10": {"on_each_member's_sign": {"agree": 3, "disagree": 0}, "on_each_pair's_order": {"agree": 2, "disagree": 0, "too_close_to_tell": 1}, "mean_difference": -16.4, "mean_absolute_difference_as_percent_of_the_mean_size": 50.2, "mean_absolute_difference_in_changes_between_members_as_percent_of_their_mean_size": 16.7}, "LDA against r²SCAN+rVV10": {"on_each_member's_sign": {"agree": 3, "disagree": 0}, "on_each_pair's_order": {"agree": 3, "disagree": 0}, "mean_difference": -4.0, "mean_absolute_difference_as_percent_of_the_mean_size": 12.2, "mean_absolute_difference_in_changes_between_members_as_percent_of_their_mean_size": 6.0}, "HSE06 against r²SCAN+rVV10": {"on_each_member's_sign": {"agree": 3, "disagree": 0}, "on_each_pair's_order": {"agree": 2, "disagree": 0, "too_close_to_tell": 1}, "mean_difference": -26.3, "mean_absolute_difference_as_percent_of_the_mean_size": 80.3, "mean_absolute_difference_in_changes_between_members_as_percent_of_their_mean_size": 28.6}}}, {"quantity": "the tetragonal (P4₂/nmc) phase's energy over the polar phase's, in meV per formula unit", "methods_and_checks": ["DFT, from structures that the learned potential PET-MAD proposed. Each semilocal functional has its own relaxations, and any other method is a single point on those of r²SCAN+rVV10. The nearest checks against measurements follow, for r²SCAN+rVV10. The tetragonal phase's energy over the monoclinic's at 0 K, against the heats of that change in hot HfO2 and ZrO2: 28% too high on 2 values (mark 30%); the change is 98% off. This missed our marks. Whether the dopants with which one lab found a high remanent polarisation (Y, La, Sr, Ba, Nd, Sm and Er) favour polar over monoclinic HfO2, at 6.25%, more than those with a low one (Al, Ga, In, Mg, Co and Ni): 42 of 42 pairs go the right way. This met our marks. The order within either group wasn't tested. Which way HfO2's phases move with more Y, Sr, Ba, Mg or Ce, against experiment: 5 of 6 go the right way. This met our marks. The wrong one is Mg's."], "members": [{"member": "Hf0.5Zr0.5O2", "r²SCAN+rVV10": 4.5, "r²SCAN": 10.1, "PBEsol": 4.3, "LDA": -10.1, "HSE06": 6.9}, {"member": "HfO2", "r²SCAN+rVV10": 21.8, "r²SCAN": 25.3, "PBEsol": 20.2, "LDA": 10.7, "HSE06": 20.6}, {"member": "ZrO2", "r²SCAN+rVV10": -17.3, "r²SCAN": -10.8, "PBEsol": -15.1, "LDA": -33.0, "HSE06": -9.6}], "agreement": {"margin": 2.0, "all methods": {"on_each_member's_sign": {"agree": 2, "disagree": 1}, "on_each_pair's_order": {"agree": 3, "disagree": 0}}, "r²SCAN against r²SCAN+rVV10": {"on_each_member's_sign": {"agree": 3, "disagree": 0}, "on_each_pair's_order": {"agree": 3, "disagree": 0}, "mean_difference": 5.2, "mean_absolute_difference_as_percent_of_the_mean_size": 35.8, "mean_absolute_difference_in_changes_between_members_as_percent_of_their_mean_size": 7.7}, "PBEsol against r²SCAN+rVV10": {"on_each_member's_sign": {"agree": 3, "disagree": 0}, "on_each_pair's_order": {"agree": 3, "disagree": 0}, "mean_difference": 0.133, "mean_absolute_difference_as_percent_of_the_mean_size": 9.2, "mean_absolute_difference_in_changes_between_members_as_percent_of_their_mean_size": 9.7}, "LDA against r²SCAN+rVV10": {"on_each_member's_sign": {"agree": 2, "disagree": 1}, "on_each_pair's_order": {"agree": 3, "disagree": 0}, "mean_difference": -13.8, "mean_absolute_difference_as_percent_of_the_mean_size": 95.0, "mean_absolute_difference_in_changes_between_members_as_percent_of_their_mean_size": 11.8}, "HSE06 against r²SCAN+rVV10": {"on_each_member's_sign": {"agree": 3, "disagree": 0}, "on_each_pair's_order": {"agree": 3, "disagree": 0}, "mean_difference": 2.97, "mean_absolute_difference_as_percent_of_the_mean_size": 25.9, "mean_absolute_difference_in_changes_between_members_as_percent_of_their_mean_size": 22.8}}}, {"quantity": "the polar phase's gap, in eV", "methods_and_checks": ["DFT, from structures that the learned potential PET-MAD proposed. Each semilocal functional has its own relaxations, and any other method is a single point on those of r²SCAN+rVV10. The gap counts a defect's level. The nearest checks against measurements follow. The HSE06 gap, against a film of Hf0.5Zr0.5O2: 6% too high on 1 value (mark 10%). This met our marks."], "members": [{"member": "Hf0.5Zr0.5O2", "r²SCAN+rVV10": 3.11, "r²SCAN": 3.09, "PBEsol": 2.73, "LDA": 2.76, "HSE06": 4.38}, {"member": "HfO2", "r²SCAN+rVV10": 3.05, "r²SCAN": 3.04, "PBEsol": 2.68, "LDA": 2.71, "HSE06": 4.33}, {"member": "ZrO2", "r²SCAN+rVV10": 3.13, "r²SCAN": 3.12, "PBEsol": 2.76, "LDA": 2.79, "HSE06": 4.39}], "agreement": {"margin": 0.03, "all methods": {"on_each_member's_sign": {"agree": 3, "disagree": 0}, "on_each_pair's_order": {"agree": 2, "disagree": 0, "too_close_to_tell": 1}}, "r²SCAN against r²SCAN+rVV10": {"on_each_member's_sign": {"agree": 3, "disagree": 0}, "on_each_pair's_order": {"agree": 2, "disagree": 0, "too_close_to_tell": 1}, "mean_difference": -0.0133, "mean_absolute_difference_as_percent_of_the_mean_size": 0.4, "mean_absolute_difference_in_changes_between_members_as_percent_of_their_mean_size": 12.5}, "PBEsol against r²SCAN+rVV10": {"on_each_member's_sign": {"agree": 3, "disagree": 0}, "on_each_pair's_order": {"agree": 2, "disagree": 0, "too_close_to_tell": 1}, "mean_difference": -0.373, "mean_absolute_difference_as_percent_of_the_mean_size": 12.1, "mean_absolute_difference_in_changes_between_members_as_percent_of_their_mean_size": 12.5}, "LDA against r²SCAN+rVV10": {"on_each_member's_sign": {"agree": 3, "disagree": 0}, "on_each_pair's_order": {"agree": 2, "disagree": 0, "too_close_to_tell": 1}, "mean_difference": -0.343, "mean_absolute_difference_as_percent_of_the_mean_size": 11.1, "mean_absolute_difference_in_changes_between_members_as_percent_of_their_mean_size": 12.5}, "HSE06 against r²SCAN+rVV10": {"on_each_member's_sign": {"agree": 3, "disagree": 0}, "on_each_pair's_order": {"agree": 2, "disagree": 0, "too_close_to_tell": 1}, "mean_difference": 1.27, "mean_absolute_difference_as_percent_of_the_mean_size": 41.0, "mean_absolute_difference_in_changes_between_members_as_percent_of_their_mean_size": 25.0}}}, {"quantity": "the barrier to uniform reversal by the tetragonal structure, in meV per formula unit", "methods_and_checks": ["DFT, from structures that the learned potential PET-MAD proposed. Each semilocal functional has its own relaxations, and any other method is a single point on those of r²SCAN+rVV10. A barrier is its top over the starting state, so it leaves out the larger climb from any lower structure on the way. Barriers have no measured values. The nearest checks against measurements follow, for r²SCAN+rVV10. The steepest slope of a uniform reversal's energy against its polarisation, on the route where it's least, against the coercive fields along c of (111) HfO2 films with Ce, Y or Zr: 7.7 times as large on 5 values (mark 50%). This missed our marks. Films switch by nuclei and moving walls."], "members": [{"member": "Hf0.5Zr0.5O2", "r²SCAN+rVV10": 31.7, "r²SCAN": 32.1, "PBEsol": 30.6, "LDA": 25.5, "HSE06": 32.1}, {"member": "HfO2", "r²SCAN+rVV10": 47.2, "r²SCAN": 46.0, "PBEsol": 43.7, "LDA": 44.7, "HSE06": 43.4}, {"member": "ZrO2", "r²SCAN+rVV10": 19.3, "r²SCAN": 19.6, "PBEsol": 19.6, "LDA": 15.1, "HSE06": 20.4}], "agreement": {"margin": 2.0, "all methods": {"on_each_member's_sign": {"agree": 3, "disagree": 0}, "on_each_pair's_order": {"agree": 3, "disagree": 0}}, "r²SCAN against r²SCAN+rVV10": {"on_each_member's_sign": {"agree": 3, "disagree": 0}, "on_each_pair's_order": {"agree": 3, "disagree": 0}, "mean_difference": -0.167, "mean_absolute_difference_as_percent_of_the_mean_size": 1.9, "mean_absolute_difference_in_changes_between_members_as_percent_of_their_mean_size": 5.7}, "PBEsol against r²SCAN+rVV10": {"on_each_member's_sign": {"agree": 3, "disagree": 0}, "on_each_pair's_order": {"agree": 3, "disagree": 0}, "mean_difference": -1.43, "mean_absolute_difference_as_percent_of_the_mean_size": 5.0, "mean_absolute_difference_in_changes_between_members_as_percent_of_their_mean_size": 13.6}, "LDA against r²SCAN+rVV10": {"on_each_member's_sign": {"agree": 3, "disagree": 0}, "on_each_pair's_order": {"agree": 3, "disagree": 0}, "mean_difference": -4.3, "mean_absolute_difference_as_percent_of_the_mean_size": 13.1, "mean_absolute_difference_in_changes_between_members_as_percent_of_their_mean_size": 13.3}, "HSE06 against r²SCAN+rVV10": {"on_each_member's_sign": {"agree": 3, "disagree": 0}, "on_each_pair's_order": {"agree": 3, "disagree": 0}, "mean_difference": -0.767, "mean_absolute_difference_as_percent_of_the_mean_size": 5.4, "mean_absolute_difference_in_changes_between_members_as_percent_of_their_mean_size": 17.6}}}, {"quantity": "the barrier to uniform reversal across the cation planes, in meV per formula unit", "methods_and_checks": ["DFT, from structures that the learned potential PET-MAD proposed. Each semilocal functional has its own relaxations, and any other method is a single point on those of r²SCAN+rVV10. A barrier is its top over the starting state, so it leaves out the larger climb from any lower structure on the way. Barriers have no measured values. The nearest checks against measurements follow, for r²SCAN+rVV10. The steepest slope of a uniform reversal's energy against its polarisation, on the route where it's least, against the coercive fields along c of (111) HfO2 films with Ce, Y or Zr: 7.7 times as large on 5 values (mark 50%). This missed our marks. Films switch by nuclei and moving walls."], "members": [{"member": "Hf0.5Zr0.5O2", "r²SCAN+rVV10": 137.4, "r²SCAN": 146.2, "PBEsol": 137.9, "LDA": 137.9, "HSE06": 161.7}, {"member": "HfO2", "r²SCAN+rVV10": 152.9, "r²SCAN": 162.0, "PBEsol": 151.6, "LDA": 151.4, "HSE06": 175.4}, {"member": "ZrO2", "r²SCAN+rVV10": 121.2, "r²SCAN": 130.9, "PBEsol": 123.6, "LDA": 123.0, "HSE06": 147.8}], "agreement": {"margin": 2.0, "all methods": {"on_each_member's_sign": {"agree": 3, "disagree": 0}, "on_each_pair's_order": {"agree": 3, "disagree": 0}}, "r²SCAN against r²SCAN+rVV10": {"on_each_member's_sign": {"agree": 3, "disagree": 0}, "on_each_pair's_order": {"agree": 3, "disagree": 0}, "mean_difference": 9.2, "mean_absolute_difference_as_percent_of_the_mean_size": 6.7, "mean_absolute_difference_in_changes_between_members_as_percent_of_their_mean_size": 2.8}, "PBEsol against r²SCAN+rVV10": {"on_each_member's_sign": {"agree": 3, "disagree": 0}, "on_each_pair's_order": {"agree": 3, "disagree": 0}, "mean_difference": 0.533, "mean_absolute_difference_as_percent_of_the_mean_size": 1.0, "mean_absolute_difference_in_changes_between_members_as_percent_of_their_mean_size": 11.7}, "LDA against r²SCAN+rVV10": {"on_each_member's_sign": {"agree": 3, "disagree": 0}, "on_each_pair's_order": {"agree": 3, "disagree": 0}, "mean_difference": 0.267, "mean_absolute_difference_as_percent_of_the_mean_size": 0.9, "mean_absolute_difference_in_changes_between_members_as_percent_of_their_mean_size": 10.4}, "HSE06 against r²SCAN+rVV10": {"on_each_member's_sign": {"agree": 3, "disagree": 0}, "on_each_pair's_order": {"agree": 3, "disagree": 0}, "mean_difference": 24.5, "mean_absolute_difference_as_percent_of_the_mean_size": 17.8, "mean_absolute_difference_in_changes_between_members_as_percent_of_their_mean_size": 12.9}}}, {"quantity": "the barrier on the lowest free path found, in meV per formula unit", "methods_and_checks": ["DFT, from structures that the learned potential PET-MAD proposed. Each semilocal functional has its own relaxations, and any other method is a single point on those of r²SCAN+rVV10. A barrier is its top over the starting state, so it leaves out the larger climb from any lower structure on the way. On a free path the rows of atoms needn't reverse in step, so its barrier depends on the cell's size. The main method is r²SCAN+rVV10. The other methods have only the saddle that is highest in the main one. Barriers have no measured values. The nearest checks against measurements follow, for r²SCAN+rVV10. The steepest slope of a uniform reversal's energy against its polarisation, on the route where it's least, against the coercive fields along c of (111) HfO2 films with Ce, Y or Zr: 7.7 times as large on 5 values (mark 50%). This missed our marks. Films switch by nuclei and moving walls."], "members": [{"member": "Hf0.5Zr0.5O2", "r²SCAN+rVV10": 24.1, "r²SCAN": 23.9, "PBEsol": 22.8, "LDA": 18.6, "HSE06": 22.8}, {"member": "HfO2", "r²SCAN+rVV10": 34.0, "r²SCAN": 34.2, "PBEsol": 30.6, "LDA": 24.6, "HSE06": 30.6}, {"member": "ZrO2", "r²SCAN+rVV10": 14.2, "r²SCAN": 13.5, "PBEsol": 14.1, "LDA": 11.1, "HSE06": 13.3}], "agreement": {"margin": 2.0, "all methods": {"on_each_member's_sign": {"agree": 3, "disagree": 0}, "on_each_pair's_order": {"agree": 3, "disagree": 0}}, "r²SCAN against r²SCAN+rVV10": {"on_each_member's_sign": {"agree": 3, "disagree": 0}, "on_each_pair's_order": {"agree": 3, "disagree": 0}, "mean_difference": -0.233, "mean_absolute_difference_as_percent_of_the_mean_size": 1.5, "mean_absolute_difference_in_changes_between_members_as_percent_of_their_mean_size": 4.5}, "PBEsol against r²SCAN+rVV10": {"on_each_member's_sign": {"agree": 3, "disagree": 0}, "on_each_pair's_order": {"agree": 3, "disagree": 0}, "mean_difference": -1.6, "mean_absolute_difference_as_percent_of_the_mean_size": 6.6, "mean_absolute_difference_in_changes_between_members_as_percent_of_their_mean_size": 16.7}, "LDA against r²SCAN+rVV10": {"on_each_member's_sign": {"agree": 3, "disagree": 0}, "on_each_pair's_order": {"agree": 3, "disagree": 0}, "mean_difference": -6.0, "mean_absolute_difference_as_percent_of_the_mean_size": 24.9, "mean_absolute_difference_in_changes_between_members_as_percent_of_their_mean_size": 31.8}, "HSE06 against r²SCAN+rVV10": {"on_each_member's_sign": {"agree": 3, "disagree": 0}, "on_each_pair's_order": {"agree": 3, "disagree": 0}, "mean_difference": -1.87, "mean_absolute_difference_as_percent_of_the_mean_size": 7.7, "mean_absolute_difference_in_changes_between_members_as_percent_of_their_mean_size": 12.6}}}, {"quantity": "the polarisation that reverses by the tetragonal structure, in μC/cm²", "methods_and_checks": ["DFT, from structures that the learned potential PET-MAD proposed. Each semilocal functional has its own relaxations, and any other method is a single point on those of r²SCAN+rVV10. The nearest checks against measurements follow, for r²SCAN+rVV10. The polarisation by the tetragonal route, against spontaneous ones inferred from Y-doped HfO2 films: 12% off on 3 values (mark 20%). This met our marks. That polarisation, against √3 times the remanent one of (111) HfO2 films with Ce, Y or Zr: 2.1 times as large on 5 values (mark 20%); the changes are 46% off; 2 of 2 go the right way. This missed our marks. A remanent value counts only the part of a film that is polar and switches."], "members": [{"member": "Hf0.5Zr0.5O2", "r²SCAN+rVV10": 48.0, "r²SCAN": 46.1, "PBEsol": 48.6, "LDA": 50.3}, {"member": "HfO2", "r²SCAN+rVV10": 48.6, "r²SCAN": 46.8, "PBEsol": 49.0, "LDA": 51.2}, {"member": "ZrO2", "r²SCAN+rVV10": 47.3, "r²SCAN": 45.2, "PBEsol": 48.1, "LDA": 49.4}], "agreement": {"margin": 0.3, "all methods": {"on_each_member's_sign": {"agree": 3, "disagree": 0}, "on_each_pair's_order": {"agree": 3, "disagree": 0}}, "r²SCAN against r²SCAN+rVV10": {"on_each_member's_sign": {"agree": 3, "disagree": 0}, "on_each_pair's_order": {"agree": 3, "disagree": 0}, "mean_difference": -1.93, "mean_absolute_difference_as_percent_of_the_mean_size": 4.0, "mean_absolute_difference_in_changes_between_members_as_percent_of_their_mean_size": 23.1}, "PBEsol against r²SCAN+rVV10": {"on_each_member's_sign": {"agree": 3, "disagree": 0}, "on_each_pair's_order": {"agree": 3, "disagree": 0}, "mean_difference": 0.6, "mean_absolute_difference_as_percent_of_the_mean_size": 1.3, "mean_absolute_difference_in_changes_between_members_as_percent_of_their_mean_size": 30.8}, "LDA against r²SCAN+rVV10": {"on_each_member's_sign": {"agree": 3, "disagree": 0}, "on_each_pair's_order": {"agree": 3, "disagree": 0}, "mean_difference": 2.33, "mean_absolute_difference_as_percent_of_the_mean_size": 4.9, "mean_absolute_difference_in_changes_between_members_as_percent_of_their_mean_size": 38.5}}}, {"quantity": "the polarisation that reverses across the cation planes, in μC/cm²", "methods_and_checks": ["DFT, from structures that the learned potential PET-MAD proposed. Each semilocal functional has its own relaxations, and any other method is a single point on those of r²SCAN+rVV10. The nearest checks against measurements follow, for r²SCAN+rVV10. The polarisation by the tetragonal route, against spontaneous ones inferred from Y-doped HfO2 films: 12% off on 3 values (mark 20%). This met our marks. That polarisation, against √3 times the remanent one of (111) HfO2 films with Ce, Y or Zr: 2.1 times as large on 5 values (mark 20%); the changes are 46% off; 2 of 2 go the right way. This missed our marks. A remanent value counts only the part of a film that is polar and switches."], "members": [{"member": "Hf0.5Zr0.5O2", "r²SCAN+rVV10": 67.4, "r²SCAN": 68.7, "PBEsol": 67.3, "LDA": 67.4}, {"member": "HfO2", "r²SCAN+rVV10": 68.0, "r²SCAN": 69.2, "PBEsol": 67.8, "LDA": 67.7}, {"member": "ZrO2", "r²SCAN+rVV10": 67.1, "r²SCAN": 68.5, "PBEsol": 67.0, "LDA": 67.2}], "agreement": {"margin": 0.3, "all methods": {"on_each_member's_sign": {"agree": 3, "disagree": 0}, "on_each_pair's_order": {"agree": 1, "disagree": 0, "too_close_to_tell": 2}}, "r²SCAN against r²SCAN+rVV10": {"on_each_member's_sign": {"agree": 3, "disagree": 0}, "on_each_pair's_order": {"agree": 2, "disagree": 0, "too_close_to_tell": 1}, "mean_difference": 1.3, "mean_absolute_difference_as_percent_of_the_mean_size": 1.9, "mean_absolute_difference_in_changes_between_members_as_percent_of_their_mean_size": 22.2}, "PBEsol against r²SCAN+rVV10": {"on_each_member's_sign": {"agree": 3, "disagree": 0}, "on_each_pair's_order": {"agree": 2, "disagree": 0, "too_close_to_tell": 1}, "mean_difference": -0.133, "mean_absolute_difference_as_percent_of_the_mean_size": 0.2, "mean_absolute_difference_in_changes_between_members_as_percent_of_their_mean_size": 11.1}, "LDA against r²SCAN+rVV10": {"on_each_member's_sign": {"agree": 3, "disagree": 0}, "on_each_pair's_order": {"agree": 1, "disagree": 0, "too_close_to_tell": 2}, "mean_difference": -0.0667, "mean_absolute_difference_as_percent_of_the_mean_size": 0.2, "mean_absolute_difference_in_changes_between_members_as_percent_of_their_mean_size": 44.4}}}]}